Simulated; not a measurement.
{"formula": "Sc2AsS", "space_group": "R-3m", "property": "orbital make-up of the electronic states", "method": {"name": "r²SCAN, with Löwdin's projections of the states", "program": "our DFT code", "known_error": "In our tests on 61 crystals, our DFT code and VASP agreed within 0.05 eV on a centre and 1 point on a share nine times in ten, but another choice of orbitals often changes a share by 10 to 60% of itself, and typically moves a centre by 0.1 eV, or by 0.3 for an early metal's d and 0.7 for a metal's p."}, "notes": ["Our DFT code projects the states on free atoms' orbitals, made orthogonal by Löwdin's method, and our own script averages over energy, so counts and shares are approximate.", "A shell's centre is the mean energy of the middle 80% of its filled states, over all its element's atoms, and its marks are the means around their 10% and 90% points. Its count includes its share of the bonds, so a formally empty shell has one too.", "Energies are from the Fermi level, and states are counted down to −17 eV. A shell may have gaps between its marks, so its centre is a mean and needn't be a level. Weight in a distant band can pull a mark far out, and the centre too.", "Densities of states are of both spins, and are converged to about 5%, except beside narrow peaks and in dips. Those at the Fermi level are averaged over about 0.1 eV, so beside a steep edge they take in its tail.", "The rest of the states lies in shells that aren't named, such as most elements' outer s, or in no orbital, as between the atoms. Most metals' empty p shells aren't projected on, so their neighbours' counts and shares take in part of that weight.", "The d shell of Sc is wide enough to take in part of the neighbours' states, so its weight in the filled states and at the Fermi level can be too high."], "values": {"filled_shells": {"Sc 3d": {"electrons_per_atom": 1.9, "centre_eV": -3.45, "lower_mark_eV": null, "upper_mark_eV": -0.4}, "As 4s": {"electrons_per_atom": 1.6, "centre_eV": -11.64, "lower_mark_eV": -12.1, "upper_mark_eV": -10.7}, "As 4p": {"electrons_per_atom": 4.1, "centre_eV": -3.45, "lower_mark_eV": -5.3, "upper_mark_eV": -2.3}, "S 3p": {"electrons_per_atom": 4.8, "centre_eV": -5.4, "lower_mark_eV": -6.5, "upper_mark_eV": -3.9}}, "states_at_the_fermi_level_per_eV_per_atom": 0.37, "mean_states_per_eV_per_atom_in_ranges_from_the_fermi_level": {"−1.5 to 0 eV": 0.17, "−0.3 to 0 eV": 0.32, "0 to 0.3 eV": 0.43, "0 to 1.5 eV": 0.83}, "shares_at_the_fermi_level_percent": {"Sc 3d": 85, "As 4p": 5, "S 3p": 4, "the rest": 6}, "states_at_the_fermi_level_per_eV_per_atom_of_its_element": {"Sc 3d": 0.64, "As 4s": 0.003, "As 4p": 0.074, "S 3p": 0.057}}, "structure": {"cell": {"a": 3.784, "c": 18.509}, "sites": [["Sc", "6c", 0, 0, 0.2496], ["As", "3a", 0, 0, 0], ["S", "3b", 0, 0, 0.5]], "relaxed_in": "r²SCAN", "starting_structure": "a calculated one from the Alexandria database"}, "ground_state": {"method": "r²SCAN", "program": "our DFT code", "energy_above_hull_meV_per_atom": 6, "magnetic_order": "none"}, "notes_on_the_results": {"notes": ["Part of Sc 3d lies far down, among the s bands, which pull its lower mark down to −8.8 eV, so that isn't given as a value.", "Within 1.5 eV of the Fermi level the density of states, per eV and atom and averaged over about 0.1 eV, is highest (1.52) at the upper end of that range. Within 1.5 eV of the Fermi level it is lowest (0.050) at the lower end of that range."]}, "run_times": {"this_property": ["Our DFT code, r²SCAN single point with density of states (4 atoms, 11×11×11 k-mesh, 20×20×20 k-mesh for the density of states): 9 s on 16 vCPUs (AMD EPYC)."]}}